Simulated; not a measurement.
{"series": "NiF2*, on the clean faces of conductors", "what_changes": "the face", "about": "These values are gathered from the members' own records, and the series may have further members that aren't given here. A pair of members is compared in the methods that have both. The methods disagree on it if two put it in opposite orders, each by more than any stated margin, and it's otherwise too close to tell if one is within that margin. Signs are counted likewise. A percentage is null where the mean size is within the margin. Agreement between methods doesn't show that they're right.", "quantities": [{"quantity": "the energy of NiF2(g) → NiF2*, in eV", "methods_and_checks": ["Plane-wave PAW DFT. rev-vdW-DF2 made the structures and vibrations, from starts that learned potentials proposed, and r²SCAN+rVV10, optB88-vdW and RPBE are single points on those structures. optB88-vdW is close kin to rev-vdW-DF2, so their agreement shows little, and RPBE has no dispersion, so it binds large fragments too weakly. A star marks what is adsorbed. Each fragment is alone in its cell on a clean face, where a film that grows is crowded and rough. Energies are electronic, with no zero-point energy unless they say so. Against 9 binding energies of H, O and small molecules on Ru, Rh and Ir, derived from measurements, the mean absolute error was 0.33 eV (29% of the mean size) in rev-vdW-DF2, 0.49 (43%) in r²SCAN+rVV10, 0.33 (29%) in optB88-vdW and 0.29 (25%) in RPBE. In rev-vdW-DF2, all of them were too strong. RPBE's error is mostly that of NH₃ and two alkanes, which it binds too weakly or not at all. In rev-vdW-DF2, 7 differences between them of over 0.2 eV (0.61 on average) were 25% off, and 100% had the right sign. So rev-vdW-DF2 missed our pass mark (0.2 eV and 25%, with differences under 50% off and 85% right in sign). Trends between faces are barely tested. No measured case had a halogen, a precursor or a large ligand, or was on Mo or a compound. In all 26 whole reactions that were checked against tabulated enthalpies (of metal halides, carbonyls and RuO₄), all four methods put the way from the gaseous precursor to the film too far uphill, by a mean 1.6 to 1.9 eV a molecule (47% to 57% of the mean size). Their spread doesn't show this error, and how it's shared among the steps is unknown."], "members": [{"member": "NiSi(010)", "note": "In DFT 1 of its 5 starts didn't stay whole, and the lowest of those became NiF* + F*, so this minimum may be a high and short-lived one, whose energy is no guide to how strongly the face binds it.", "rev-vdW-DF2": -3.29, "r²SCAN+rVV10": -3.17, "optB88-vdW": -3.29, "RPBE": -2.33}, {"member": "NiSi(111)", "note": "In DFT 1 of its 3 starts didn't stay whole, and the lowest of those became Ni* + 2 F*, so this minimum may be a high and short-lived one, whose energy is no guide to how strongly the face binds it.", "rev-vdW-DF2": -4.41, "r²SCAN+rVV10": -4.37, "optB88-vdW": -4.37, "RPBE": -3.44}, {"member": "δ-Ni₂Si(100)", "note": "It has a pose 0.28 eV lower in rev-vdW-DF2 that counts as broken, though its Ni–F distance is only 2.42 Å, so its energy depends on where a bond is taken to end. In DFT 3 of its 7 starts didn't stay whole, and the lowest of those became NiF* + F*, so this minimum may be a high and short-lived one, whose energy is no guide to how strongly the face binds it.", "rev-vdW-DF2": -2.93, "r²SCAN+rVV10": -2.82, "optB88-vdW": -2.86, "RPBE": -2.01}], "agreement": {"margin": 0.05, "all methods but RPBE": {"on_each_member's_sign": {"agree": 3, "disagree": 0}, "on_each_pair's_order": {"agree": 3, "disagree": 0}}, "all methods": {"on_each_member's_sign": {"agree": 3, "disagree": 0}, "on_each_pair's_order": {"agree": 3, "disagree": 0}}, "r²SCAN+rVV10 against rev-vdW-DF2": {"on_each_member's_sign": {"agree": 3, "disagree": 0}, "on_each_pair's_order": {"agree": 3, "disagree": 0}, "mean_difference": 0.09, "mean_absolute_difference_as_percent_of_the_mean_size": 2.5, "mean_absolute_difference_in_changes_between_members_as_percent_of_their_mean_size": 5.4}, "optB88-vdW against rev-vdW-DF2": {"on_each_member's_sign": {"agree": 3, "disagree": 0}, "on_each_pair's_order": {"agree": 3, "disagree": 0}, "mean_difference": 0.0367, "mean_absolute_difference_as_percent_of_the_mean_size": 1.0, "mean_absolute_difference_in_changes_between_members_as_percent_of_their_mean_size": 4.7}, "RPBE against rev-vdW-DF2": {"on_each_member's_sign": {"agree": 3, "disagree": 0}, "on_each_pair's_order": {"agree": 3, "disagree": 0}, "mean_difference": 0.95, "mean_absolute_difference_as_percent_of_the_mean_size": 26.8, "mean_absolute_difference_in_changes_between_members_as_percent_of_their_mean_size": 3.4}}}]}